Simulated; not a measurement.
{"formula": "AgBiCr4O14", "space_group": "I4", "property": "relaxed structure and formation energy", "method": {"name": "r²SCAN", "program": "dft", "known_error": "On oxides and halides in our tests, it missed measured formation enthalpies by 0.07 eV per atom and volumes by 1% on average. Its competing phases and elements may have used any of our builds. Put on one zero, their energies agreed within 0.13 meV per atom in nine of ten, but about one magnetic run in fifty ended in another state."}, "notes": ["A learned potential took the relaxation's first steps, and DFT finished it. No distortion of lower symmetry was looked for, except any that an order of spins or orbitals brings, so the crystal may be unstable against one.", "The values with spin–orbit coupling rest on a further run, with no atom moved. All the others leave it out. In our tests on four compounds of Pb, formation energies lay 0.12 eV per atom below measured enthalpies on average without the coupling, and 0.03 below with it.", "The hull is built from a list of measured and predicted phases of these elements, in the same method. Most of those were relaxed by a learned potential and then loosely by DFT, which in a few left the potential's cell as it was.", "In our tests the cohesive energies of 22 transition metals missed by 0.4 eV per atom on average, and a compound carries its elements' errors in proportion.", "Without spin–orbit coupling, which lowers free atoms of Tl, Pb, Bi and Po, the cohesive energy is too high.", "A label such as O1 counts that element's sites, in the structure's order.", "Our list of phases has no other structure of this formula, so none was compared.", "With spin–orbit coupling a gap in r²SCAN is usually too narrow, so it needn't be nearer the real one than the gap without."], "structure": {"cell": {"a": 8.537, "c": 8.056}, "sites": [["Ag", "2a", 0, 0, -0.0075], ["Bi", "2a", 0, 0, 0.4107], ["Cr", "8c", 0.1205, 0.3379, 0.7104], ["O", "4b", 0, 0.5, 0.1861], ["O", "8c", 0.0724, 0.246, 0.8743], ["O", "8c", 0.0991, 0.2256, 0.5491], ["O", "8c", 0.1031, 0.8015, 0.2227]], "relaxed_in": "r²SCAN", "before_relaxation": {"source": "a measured one from the Crystallography Open Database", "space_group": "I4", "cell": {"a": 8.494, "c": 8.131}, "sites": [["Ag", "2a", 0, 0, 0], ["Bi", "2a", 0, 0, 0.4203], ["Cr", "8c", 0.1186, 0.3392, 0.7122], ["O", "4b", 0, 0.5, 0.1793], ["O", "8c", 0.071, 0.257, 0.8743], ["O", "8c", 0.098, 0.221, 0.5583], ["O", "8c", 0.099, 0.797, 0.2213]]}}, "values": {"formation_energy_eV_per_atom": -1.601, "energy_above_hull_meV_per_atom": 0, "cohesive_energy_eV_per_atom": 4.54, "band_gap_eV": 2.04, "gap_is_direct": false, "least_direct_gap_eV": 2.07, "density_g_per_cm3": 4.24, "volume_Å3_per_atom": 14.68, "magnetic_order": "none", "formation_energy_with_spin_orbit_eV_per_atom": -1.571, "band_gap_with_spin_orbit_eV": 1.9, "least_direct_gap_with_spin_orbit_eV": 1.92, "dimensions_of_bonding": 3, "is_polar": true, "nearest_neighbours_Å": {"Cr–O": 1.59, "Bi–O": 2.38, "Ag–O": 2.39}, "neighbours": {"Ag": "8 O (4 at 2.39 and 4 at 2.66 Å) [AgO₈ square antiprism]", "Bi": "8 O (4 at 2.38 and 4 at 2.44 Å) [BiO₈ square antiprism]", "Cr": "4 O (1 at 1.59, 2 at 1.63 and 1 at 1.74 Å) [CrO₄ tetrahedron]", "O1": "2 Cr at 1.74 Å (167° apart)", "O2": "1 Cr at 1.59 Å and 1 Ag at 2.39 Å (Cr–O–Ag 146°)", "O3": "1 Cr at 1.63 Å and 1 Bi at 2.38 Å (Cr–O–Bi 153°)", "O4": "1 Cr at 1.63 Å, 1 Bi at 2.44 Å and 1 Ag at 2.66 Å"}, "shortest_distances_of_other_pairs_Å": {"Ag–Bi": 3.37, "Cr–Cr": 3.45, "Ag–Cr": 3.81, "Bi–Cr": 3.88}, "lowest_mixture_of_other_formulas": [{"formula": "Bi2Cr4O15", "space_group": "P-1", "share_of_atoms": 0.525, "formation_energy_eV_per_atom": -1.683}, {"formula": "AgCr3O8", "space_group": "C2/m", "share_of_atoms": 0.3, "formation_energy_eV_per_atom": -1.752, "structure_is_from": "the Materials Project"}, {"formula": "Ag2Cr2O7", "space_group": "P-1", "share_of_atoms": 0.138, "formation_energy_eV_per_atom": -1.38, "structure_is_from": "the Materials Project"}, {"formula": "O2", "space_group": "C2/m", "share_of_atoms": 0.037, "formation_energy_eV_per_atom": -0.028, "structure_is_from": "the Materials Project"}], "energy_above_that_mixture_meV_per_atom": -1}, "measured": ["Measured at an unlisted temperature: a = 8.494 Å and c = 8.131 Å (Riou and Roult, Acta Crystallographica B, 1980; COD 2105339). The relaxed volume is 0.1% larger. In the measured cell, the relaxed fractional coordinates put every atom within 0.10 Å of its measured place.", "Measured: volume 14.67 Å³/atom (diffraction)."], "notes_on_the_results": {"notes": ["Through its 8 O, Ag shares a face with 1 Bi, and corners with 8 Cr. Through its 8 O, Bi shares a face with 1 Ag, and corners with 8 Cr. Through its 4 O, Cr shares corners with 2 Ag, 2 Bi and 1 Cr (Cr–O–Cr 167°).", "The formation energy is relative to fcc Ag, rhombohedral Bi, antiferromagnetic bcc Cr and O₂ molecules.", "The relaxed crystal is itself among the listed phases, one from the Materials Project, and the Materials Project or the COD lists a sample in its space group.", "No moments survive from a start with parallel spins.", "The band gap is indirect, from the zone-boundary point k = (0.5, 0.5, 0.5) to the zone-boundary point k = (1, 0, 0). The least direct gap lies at the zone-boundary point k = (1, 0, 0). Here k is in the reciprocal axes of the conventional cell.", "Without spin–orbit coupling, a wide gap in r²SCAN of an oxide of Bi is typically within about 10% of the measured edge of absorption."]}, "run_times": {"relaxation_and_ground_state": ["r²SCAN single point, 3 runs (20 atoms): from 8 s (3×3×3 k-mesh) to 29 s (5×5×5 k-mesh) on 4 vCPUs (AMD EPYC), summing to 56 s.", "r²SCAN relaxation (20 atoms, 32 k-points, 8 steps): 25 s on 4 vCPUs (AMD EPYC).", "r²SCAN single point with band energies, 2 runs (20 atoms, 32 k-points, bands at 47 k-points): 10 to 14 s each on 16 vCPUs (AMD EPYC).", "r²SCAN+SOC single point with band energies, 2 runs (20 atoms, 3×3×3 k-mesh): 14 s (with a search for the band edges over many further k-points) and 17 s (bands at 9 k-points) on 16 vCPUs (AMD EPYC).", "Together these used 20 vCPU-minutes."]}}